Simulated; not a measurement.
{"formula": "Y3MgRuIr2Zn2", "space_group": "Amm2", "property": "Bader charges", "method": {"name": "r²SCAN, with Bader's analysis of the density", "program": "our DFT code", "known_error": "In our tests on over 100 crystals, our DFT code's and VASP's mean charges of an element differed by 0.01 e in the median, and by about 0.3 e at most, in perchlorates, where our DFT code's match a calculation with all the electrons."}, "notes": ["A Bader charge is not an oxidation state: in a salt it's usually smaller, and in an alloy it also counts how the atoms share the space.", "Our own script averages the atoms' charges, and gives any maximum of the density on a bond between two like atoms of a non-metal or metalloid to those atoms.", "Electrons between the atoms, as in an electride, count as an atom's unless the density has a maximum there.", "The values leave out spin–orbit coupling."], "caution": "The crystal's structure or ground state is in some doubt; see the notes after the results.", "structure": {"cell": {"a": 3.899, "b": 12.443, "c": 7.163}, "sites": [["Y", "2a", 0, 0, 0], ["Y", "4d", 0, 0.2087, 0.3997], ["Mg", "2b", 0.5, 0, 0.3594], ["Ru", "2a", 0, 0, 0.617], ["Ir", "4e", 0.5, 0.1673, 0.1042], ["Zn", "4e", 0.5, 0.1247, 0.7229]], "relaxed_in": "r²SCAN", "starting_structure": "a calculated one from the Open Quantum Materials Database"}, "values": {"mean_charges_e": {"Y": 1.66, "Mg": 1.47, "Ru": -1.78, "Ir": -2.19, "Zn": -0.14}, "mean_basin_volumes_Å3": {"Y": 15.0, "Mg": 6.6, "Ru": 27.7, "Ir": 30.6, "Zn": 16.6}}, "ground_state": {"method": "r²SCAN", "program": "our DFT code", "energy_above_hull_meV_per_atom": 37, "magnetic_order": "antiferromagnetic", "kind_of_order_is_decided_in_this_method": false}, "notes_on_the_results": {"notes": ["The remaining notes are on the crystal's structure and ground state.", "The magnetic order is undecided, since the lowest states are too close to rank with confidence. DFT often gives a metal weak moments that the real one lacks, so this one's may not be real."]}, "run_times": {"this_property": ["Our DFT code, r²SCAN single point with Bader charges (18 atoms, 264 k-points, spin-polarised): 2.2 min on 16 vCPUs (AMD EPYC)."]}}